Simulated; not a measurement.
{"formula": "LaAmBr4", "space_group": "C2/c", "property": "orbital make-up of the electronic states", "method": {"name": "r²SCAN+rVV10, with Löwdin's projections of the states", "program": "our DFT code", "known_error": "In our tests on 61 crystals, our DFT code and VASP agreed within 0.05 eV on a centre and 1 point on a share nine times in ten, but another choice of orbitals often changes a share by 10 to 60% of itself, and typically moves a centre by 0.1 eV, or by 0.3 for an early metal's d and 0.7 for a metal's p."}, "notes": ["Our DFT code projects the states on free atoms' orbitals, made orthogonal by Löwdin's method, and our own script averages over energy, so counts and shares are approximate.", "A shell's centre is the mean energy of the middle 80% of its filled states, over all its element's atoms, and its marks are the means around their 10% and 90% points. Its count includes its share of the bonds, so a formally empty shell has one too.", "In reality the 5f states of Am are much changed by spin–orbit coupling and by correlation, which are left out, so their figures are only a rough guide.", "The shares of the highest filled and the lowest empty state are means over any states that are degenerate with them. Those within 0.3 eV can differ, since a flatter band nearby can outweigh that state.", "The rest of the states lies in shells that aren't named, such as most elements' outer s, or in no orbital, as between the atoms. Most metals' empty p shells aren't projected on, so their neighbours' counts and shares take in part of that weight.", "The d shells of La and Am are wide enough to take in part of the neighbours' states, so their weight in the filled states can be too high.", "The f shell of La is empty in the free atom, so its count is mixed in from other states, and its weight in the filled states depends much on the projection.", "r²SCAN puts the empty f levels of La too low, so their share of the lowest empty states can be too high.", "These states are calculated without spin–orbit coupling, which would split Br 4p.", "The remaining notes are on the crystal's structure and ground state.", "Nearly all the compounds of Am from which the hull is built are copies of like elements' compounds, so a missing competing phase is likelier than usual.", "In our tests against measurement, r²SCAN bound trivalent americium too weakly, by about 0.8 eV for each Am atom, and tetravalent by 0.4. So it can make americium divalent where it really isn't.", "r²SCAN puts the filled 5f levels of americium too high and the empty ones too low, so the real gap may be much wider than r²SCAN's, as it was by 1.5 to 2 eV in our tests of three dioxides.", "The ground state's two gaps alone don't show whether spin–orbit coupling has inverted the bands.", "r²SCAN+rVV10 can choose the wrong magnetic order, or give one to a crystal that really has none."], "values": {"filled_shells": {"La 5d": {"electrons_per_atom": 1.8, "centre_eV": -3.88, "lower_mark_eV": -7.0, "upper_mark_eV": -0.5}, "La 4f": {"electrons_per_atom": 0.2, "centre_eV": -2.83, "lower_mark_eV": -6.3, "upper_mark_eV": -0.1}, "Am 6d": {"electrons_per_atom": 1.0, "centre_eV": -6.18, "lower_mark_eV": -7.1, "upper_mark_eV": -4.0}, "Am 5f": {"electrons_per_atom": 7.0, "centre_eV": -1.41, "lower_mark_eV": -1.5, "upper_mark_eV": -1.3}, "Br 4p": {"electrons_per_atom": 5.3, "centre_eV": -5.87, "lower_mark_eV": -7.0, "upper_mark_eV": -4.9}}, "shares_within_0.3_eV_of_the_valence_band_top_percent": {"La 5d": 60, "La 4f": 27, "Am 6d": 4, "Br 4p": 3, "Am 5f": 1, "the rest": 5}, "shares_within_0.3_eV_of_the_conduction_band_bottom_percent": {"La 4f": 34, "La 5d": 27, "Am 6d": 26, "Br 4p": 3, "Am 5f": 1, "the rest": 9}, "shares_of_the_highest_filled_state_percent": {"La 5d": 53, "La 4f": 38, "Br 4p": 2, "Am 6d": 1, "Am 5f": 1, "the rest": 5}, "shares_of_the_lowest_empty_state_percent": {"La 5d": 45, "La 4f": 31, "Am 6d": 12, "Br 4p": 3, "Am 5f": 1, "the rest": 7}}, "structure": {"cell": {"a": 9.518, "b": 13.528, "c": 7.071, "beta": 125.57}, "sites": [["La", "4e", 0, 0.003, 0.25], ["Am", "4e", 0, 0.6341, 0.25], ["Br", "8f", 0.1224, 0.1812, 0.0854], ["Br", "8f", 0.1894, 0.4386, 0.2563]], "relaxed_in": "r²SCAN+rVV10", "starting_structure": "a guess, made by putting other elements into another crystal's structure, with its cell estimated from like compounds, by learned potentials and a fit to DFT's volumes"}, "ground_state": {"method": "r²SCAN+rVV10", "program": "our DFT code", "energy_above_hull_meV_per_atom": 0, "magnetic_order": "antiferromagnetic"}, "notes_on_the_results": {"notes": ["Energies are from the valence-band top, and states are counted down to −12 eV, or −17 for La 5d, Am 6d and Br 4p. A shell may have gaps between its marks, so its centre is a mean and needn't be a level. Weight in a distant band can pull a mark far out, and the centre too."]}, "run_times": {"this_property": ["Our DFT code, r²SCAN+rVV10 single point with density of states (24 atoms, 60 k-points, 315-point k-mesh for the density of states, spin-polarised): 10 min on 16 vCPUs (Intel Xeon)."]}}